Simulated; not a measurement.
{"formula": "Ni4PdPt", "space_group": "C2/m", "property": "magnetic moments under pressure", "method": {"name": "r²SCAN, from cells of slightly less and more volume with the shape and atoms relaxed, at 0 K", "program": "dft", "known_error": "In our tests of r²SCAN on three strongly magnetic metals, the net moment's fall with pressure was within 12% of the measured one in two of them, but three times too small in YFe₂, and in 29 crystals whose d ln m/d ln V was 1 or more, another meta-GGA found no magnetic order in half, and typically differed by a factor of two in the rest."}, "notes": ["The values leave out spin–orbit coupling.", "The remaining notes are on the crystal's structure and ground state.", "r²SCAN can give a metal moments that are too large, or that the real one lacks, and can choose the wrong order."], "structure": {"cell": {"a": 4.431, "b": 7.8, "c": 4.434, "beta": 106.73}, "sites": [["Ni", "4g", 0, 0.3293, 0], ["Ni", "4h", 0, 0.1734, 0.5], ["Pd", "2a", 0, 0, 0], ["Pt", "2d", 0, 0.5, 0.5]], "relaxed_in": "r²SCAN", "starting_structure": "a calculated one from the Alexandria database"}, "values": {"log_moment_slope_with_log_volume": 0.54, "hydrostatic_bulk_modulus_GPa": 211}, "ground_state": {"method": "r²SCAN", "program": "dft", "energy_above_hull_meV_per_atom": 38, "magnetic_order": "ferromagnetic"}, "notes_on_the_results": {"notes": ["With 2% less and more volume (steps of 0.02 in ln V), and the shape and atoms relaxed, in the same magnetic order, the pressure changes by +4.46 and −3.98 GPa, which is a bulk modulus of 211 GPa. Each 1% of volume changes a by 0.38%, b by 0.28% and c by 0.37%, and the angles too.", "The integral of the spin density's size, which is 0.79 μB per atom, changes by −1.18% when squeezed and by +1.00% when stretched, so d ln m/d ln V is 0.54. The net moment changes by −0.034 and +0.026 μB per formula unit."]}, "run_times": {"this_property": ["r²SCAN relaxation in a fixed cell, 9 runs (6 atoms, 11×11×11 k-mesh, spin-polarised): from 22 s (2 steps) to 1.8 min (3 steps) on 16 vCPUs, summing to 7.6 min."]}}